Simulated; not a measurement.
{"material": "K₀.₅Ag₀.₅TaO₃/BiAl₀.₅Sc₀.₅O₃ on K₀.₅Ag₀.₅TaO₃(001)", "family": "junctions of perovskite oxides", "design": {"substrate": "K0.5Ag0.5TaO3", "face": "001", "first": "K0.5Ag0.5TaO3", "second": "BiAl0.5Sc0.5O3"}, "junction": "K₀.₅Ag₀.₅TaO₃/BiAl₀.₅Sc₀.₅O₃ on K₀.₅Ag₀.₅TaO₃(001)", "structure": "perovskite", "substrate": "K₀.₅Ag₀.₅TaO₃", "face": "(001)", "method": {"program": "dft", "version": "0.2.0 for most permittivities and relaxations of superlattices", "settings": "PAW at 520 eV. Each layer is relaxed in r²SCAN as a strained bulk crystal. Its band edges are those of a dielectric-dependent hybrid, which is PBE0 with its share of exact exchange set once to the inverse of the layer's electronic permittivity in r²SCAN. r²SCAN adds the shifts from a finer k-mesh and from spin–orbit coupling. The potentials at the atoms of an r²SCAN superlattice line up the two layers, whose middles are held while the interfaces relax, and the barriers are the mean of its two interfaces'."}, "check_against_measurements": {"summary": "The barrier for holes was compared with five measured junctions (Schafranek et al., 2011; Treske et al., 2015; Baniecki et al., 2017; Kim et al., 2019; Hoffmann et al., 2026), which are too few for a verdict. Two of the five are photoemission values that their authors think 0.3 and 0.4 eV too small, and two more junctions were left out since laboratories disagree. Its mean error was 0.58 eV in a value, more than the measured values' mean size of 0.34 eV, and 0.43 eV in a change between two junctions, which beats predicting no change (0.73 eV) only through one of the five. Two barriers calculated as 1.1 eV were measured as 0.16 and 0.30 eV, and one calculated as −0.54 eV as 0.15 eV. HSE06, which hadn't been chosen beforehand, did better on the same five, with 0.37 eV in a value and 0.16 eV in a change. The barrier for electrons did worse than predicting no change, with a mean error of 1.2 eV on six junctions, whose values were derived from valence offsets and gaps, or from tunnelling fits that their authors call underestimates (Kim et al., 2017 and 2019; Cho et al., 2021). Alloys and the gaps are unchecked.", "properties": {"barrier for holes": {"bar": "missed, with too few cases, an error in a change of 0.43 eV, against a bar of 0.35 and 0.73 for predicting no change, and an error in a value of 0.58 eV, against a bar of 0.17", "least_change_taken_as_resolved": "0.75 eV"}}, "failed": {"barrier for electrons": "an error in a change of 0.83 eV, against a bar of 0.13 and 0.27 for predicting no change"}}, "warnings": "An alloy is one small ordered cell, the interfaces are undoped, and the atoms don't vibrate. Whether a layer could be grown, or would relax its strain, separate or take another structure, is untested. Each bulk layer keeps a centre of inversion, so a ferroelectric is calculated unpolarised. The superlattice's free planes can polarise. In five junctions with a titanate, barring their moves in the plane changed the r²SCAN line-up by up to 0.05 eV. Relaxed in the DFT code's r²SCAN, eleven alloys' lattice constants lay from 0.1% below to 0.8% above the interpolated ones, so an alloy's strains can be out by that much. Two B cations in equal amounts are in rock-salt order, whose gap may be far from a random alloy's. The layers share an AO plane at one interface and a BO₂ plane at the other, and the barriers are the mean of the two. Those planes leave no charge even where the cations' valences differ, so any electron gas is left out.", "definitions": "The barrier for electrons is the second layer's conduction edge less the first's, and that for holes is the first's valence edge less the second's. Of the four methods, the last is the result, and the only one that the check against measurements speaks of. The substrate only sets the lattice in the plane. Strain is positive under tension, against a lattice that in an alloy is interpolated linearly between calculated ones.", "barriers_from_the_first_layer_into_the_second_eV": {"r²SCAN": {"electrons": 0.466, "holes": 0.067}, "HSE06": {"electrons": 0.352, "holes": -0.12}, "dielectric-dependent hybrid": {"electrons": 0.311, "holes": -0.132}, "that hybrid with spin–orbit coupling": {"electrons": 0.047, "holes": -0.088}}, "calculated_alignment": "between straddling and staggered, as one barrier is under 0.1 eV", "layers": [{"material": "K₀.₅Ag₀.₅TaO₃", "is_an_ordered_model_of_an_alloy": true, "strains_along_the_cell_vectors_in_the_plane_percent": [0.0, 0.0], "principal_strains_in_the_plane_percent": [0.0, 0.0], "strain_along_the_growth_percent": 0.54, "mean_bonds_A": {"Ta–O": 1.983}, "mean_B_O_B_angles_degrees": {"in the plane": 179.8, "across the plane": 179.8}, "electronic_permittivity_r2scan": 5.31, "share_of_exact_exchange": 0.188, "orbitals_of_the_edges_r2scan": {"valence": {"O 2p": 0.82, "Ag 4d": 0.178}, "conduction": {"Ta 5d": 1.0}}, "gap_eV": {"r²SCAN": 2.558, "HSE06": 3.53, "dielectric-dependent hybrid": 3.735, "that hybrid with spin–orbit coupling": 3.584}, "structure_before_relaxing_A": {"symbols": ["O", "O", "O", "O", "O", "O", "O", "O", "O", "O", "O", "O", "Ta", "Ta", "Ta", "Ta", "K", "Ag", "K", "Ag"], "cell": [[5.598, 0.0, 0.0], [0.0, 5.598, 0.0], [0.0, 0.0, 7.917]], "positions": [[1.25955, 1.53945, -0.197919], [4.05855, 1.25955, 0.197919], [1.53945, 4.33845, -0.197919], [4.33845, 4.05855, 0.197919], [0.279908, 0.0, 1.97925], [2.519092, 2.799, 1.97925], [1.25955, 1.53945, 4.156419], [4.05855, 1.25955, 3.760581], [1.53945, 4.33845, 4.156419], [4.33845, 4.05855, 3.760581], [-0.279908, 0.0, 5.93775], [3.078908, 2.799, 5.93775], [0.0, 0.0, 0.0], [2.799, 2.799, 0.0], [0.0, 0.0, 3.9585], [2.799, 2.799, 3.9585], [2.799, 0.0, 1.97925], [0.0, 2.799, 1.97925], [2.799, 0.0, 5.93775], [0.0, 2.799, 5.93775]]}, "structure_after_relaxing_A": {"symbols": ["O", "O", "O", "O", "O", "O", "O", "O", "O", "O", "O", "O", "Ta", "Ta", "Ta", "Ta", "K", "Ag", "K", "Ag"], "cell": [[5.598, 0.0, 0.0], [0.0, 5.598, 0.0], [0.0, 0.0, 7.959881]], "positions": [[1.400765, 1.398228, 7.957234], [4.196732, 1.397726, -3.3e-05], [1.401268, 4.200274, 7.959914], [4.197235, 4.199772, 0.002647], [0.00146, 0.002152, 1.98997], [2.796919, 2.797313, 1.98997], [1.400765, 1.398228, 3.982587], [4.196732, 1.397726, 3.979973], [1.401268, 4.200274, 3.979908], [4.197235, 4.199772, 3.977294], [5.59654, -0.002152, 5.969911], [2.801081, 2.800687, 5.969911], [-0.0, -0.0, -0.0], [2.799, 2.799, 0.0], [-0.0, -0.0, 3.979941], [2.799, 2.799, 3.979941], [2.79897, -4.2e-05, 1.98997], [1.6e-05, 2.798903, 1.98997], [2.79903, 4.2e-05, 5.969911], [-1.6e-05, 2.799097, 5.969911]]}}, {"material": "BiAl₀.₅Sc₀.₅O₃", "is_an_ordered_model_of_an_alloy": true, "strains_along_the_cell_vectors_in_the_plane_percent": [1.36, 1.36], "principal_strains_in_the_plane_percent": [1.36, 1.36], "strain_along_the_growth_percent": 0.42, "mean_bonds_A": {"Al–O": 1.927, "Sc–O": 2.117}, "mean_B_O_B_angles_degrees": {"in the plane": 155.2, "across the plane": 154.4}, "electronic_permittivity_r2scan": 5.69, "share_of_exact_exchange": 0.176, "orbitals_of_the_edges_r2scan": {"valence": {"O 2p": 0.822, "Al 3p": 0.007, "Sc 3d": 0.01, "Bi 6s": 0.122, "Bi 6p": 0.029}, "conduction": {"O 2s": 0.119, "O 2p": 0.104, "Sc 4s": 0.014, "Sc 3d": 0.188, "Bi 6s": 0.012, "Bi 6p": 0.562}}, "gap_eV": {"r²SCAN": 3.091, "HSE06": 3.763, "dielectric-dependent hybrid": 3.914, "that hybrid with spin–orbit coupling": 3.543}, "structure_before_relaxing_A": {"symbols": ["O", "O", "O", "O", "O", "O", "O", "O", "O", "O", "O", "O", "Al", "Sc", "Sc", "Al", "Bi", "Bi", "Bi", "Bi"], "cell": [[5.598, 0.0, 0.0], [0.0, 5.598, 0.0], [0.0, 0.0, 7.748041]], "positions": [[1.25955, 1.53945, -0.193694], [4.05855, 1.25955, 0.193694], [1.53945, 4.33845, -0.193694], [4.33845, 4.05855, 0.193694], [0.279911, 0.0, 1.93701], [2.519089, 2.799, 1.93701], [1.53945, 1.25955, 4.067714], [4.33845, 1.53945, 3.680327], [1.25955, 4.05855, 4.067714], [4.05855, 4.33845, 3.680327], [-0.279911, 0.0, 5.811031], [3.078911, 2.799, 5.811031], [0.0, 0.0, 0.0], [2.799, 2.799, 0.0], [0.0, 0.0, 3.874021], [2.799, 2.799, 3.874021], [2.799, 0.0, 1.93701], [0.0, 2.799, 1.93701], [2.799, 0.0, 5.811031], [0.0, 2.799, 5.811031]]}, "structure_after_relaxing_A": {"symbols": ["O", "O", "O", "O", "O", "O", "O", "O", "O", "O", "O", "O", "Al", "Sc", "Sc", "Al", "Bi", "Bi", "Bi", "Bi"], "cell": [[5.598, 0.0, 0.0], [0.0, 5.598, 0.0], [-0.00053, -0.327413, 7.843462]], "positions": [[1.055895, 1.292274, 7.654413], [4.129585, 1.190979, 0.380762], [1.467885, 4.079608, 7.4627], [4.541575, 3.978313, 0.189049], [0.408638, 0.099405, 1.862984], [2.390097, 2.535889, 2.058747], [1.74231, 1.015607, 4.11078], [4.26715, 1.444315, 3.540969], [1.330321, 3.826273, 4.302493], [3.85516, 4.254981, 3.732682], [5.188832, -0.426817, 5.980478], [3.207373, 2.734698, 5.784715], [0.0, 0.0, -0.0], [2.799, 2.799, -0.0], [-0.000265, -0.163706, 3.921731], [2.798735, 2.635294, 3.921731], [2.800446, 0.205517, 2.15144], [-0.001711, 2.429777, 1.770291], [2.797024, -0.53293, 5.692022], [0.001182, 2.840811, 6.073171]]}}], "superlattice": {"thicknesses_A": {"BiAl₀.₅Sc₀.₅O₃": 21.6, "K₀.₅Ag₀.₅TaO₃": 25.9}, "atoms_held": [1, 3, 6, 8, 11, 14, 17, 20, 23, 26, 29, 31, 34, 36, 39, 42, 45, 48, 51, 53, 56, 59, 63, 66, 70, 73, 76, 79, 82, 85, 89, 92, 95, 98, 102, 105, 108, 111, 115, 118], "structure_before_relaxing_A": {"symbols": ["O", "O", "O", "O", "O", "O", "O", "O", "O", "O", "O", "O", "O", "O", "O", "O", "O", "O", "O", "O", "O", "O", "O", "O", "O", "O", "O", "O", "O", "O", "O", "O", "O", "Al", "Al", "Al", "Sc", "Sc", "Sc", "Sc", "Sc", "Al", "Al", "Al", "Bi", "Bi", "Bi", "Bi", "Bi", "Bi", "Bi", "Bi", "Bi", "Bi", "Bi", "O", "O", "O", "O", "O", "O", "O", "O", "O", "O", "O", "O", "O", "O", "O", "O", "O", "O", "O", "O", "O", "O", "O", "O", "O", "O", "O", "O", "O", "O", "O", "O", "O", "O", "O", "O", "O", "O", "O", "Ta", "Ta", "Ta", "Ta", "Ta", "Ta", "Ta", "Ta", "Ta", "Ta", "Ta", "Ta", "Ta", "K", "K", "K", "Ag", "Ag", "Ag", "K", "K", "K", "K", "Ag", "Ag", "Ag"], "cell": [[5.598, 0.0, 0.0], [0.0, 5.598, 0.0], [-0.001458, -0.900386, 47.439134]], "positions": [[1.054967, 0.719301, 47.250085], [1.055895, 1.292274, 7.654413], [1.055365, 0.964861, 15.497875], [4.129055, 0.863566, 8.224224], [4.128525, 0.536153, 16.067686], [1.466957, 3.506635, 47.058372], [1.467885, 4.079608, 7.4627], [1.467355, 3.752195, 15.306162], [4.541045, 3.6509, 8.032511], [4.540515, 3.323487, 15.875973], [0.408638, 0.099405, 1.862984], [0.408108, 5.369992, 9.706446], [0.407578, 5.042579, 17.549908], [2.390097, 2.535889, 2.058747], [2.389567, 2.208476, 9.902209], [2.389037, 1.881063, 17.745671], [1.74231, 1.015607, 4.11078], [1.74178, 0.688194, 11.954242], [1.74125, 0.360781, 19.797704], [4.26715, 1.444315, 3.540969], [4.26662, 1.116902, 11.384431], [4.26609, 0.789489, 19.227893], [1.330321, 3.826273, 4.302493], [1.329791, 3.49886, 12.145955], [1.329261, 3.171447, 19.989417], [3.85516, 4.254981, 3.732682], [3.85463, 3.927568, 11.576144], [3.8541, 3.600155, 19.419606], [5.188832, 5.171183, 5.980478], [5.188302, 4.84377, 13.82394], [3.207373, 2.734698, 5.784715], [3.206843, 2.407285, 13.628177], [3.206313, 2.079872, 21.471639], [-0.0, -0.0, -0.0], [5.59747, 5.270587, 7.843462], [5.59694, 4.943174, 15.686924], [2.79847, 2.471587, 7.843462], [2.79794, 2.144174, 15.686924], [5.597735, 5.434294, 3.921731], [5.597205, 5.106881, 11.765193], [5.596675, 4.779468, 19.608655], [2.798735, 2.635294, 3.921731], [2.798205, 2.307881, 11.765193], [2.797675, 1.980468, 19.608655], [2.800446, 0.205517, 2.15144], [2.799916, -0.121896, 9.994902], [2.799386, 5.148691, 17.838364], [5.596289, 2.429777, 1.770291], [5.595759, 2.102364, 9.613753], [5.595229, 1.774951, 17.457215], [2.797024, 5.06507, 5.692022], [2.796494, 4.737657, 13.535484], [0.001182, 2.840811, 6.073171], [0.000652, 2.513398, 13.916633], [0.000122, 2.185985, 21.760095], [1.399308, 0.497842, 23.556844], [1.399308, 0.497842, 31.516725], [1.399308, 0.497842, 39.476606], [4.195274, 0.49734, 23.559458], [4.195274, 0.49734, 31.519339], [4.195274, 0.49734, 39.47922], [4.195274, 0.49734, 47.439101], [1.39981, 3.299888, 23.559524], [1.399811, 3.299888, 31.519405], [1.399811, 3.299888, 39.479286], [4.195778, 3.299386, 23.562138], [4.195778, 3.299386, 31.522019], [4.195778, 3.299386, 39.4819], [4.197235, 4.199772, 0.002647], [2e-06, 4.699766, 25.549461], [2e-06, 4.699766, 33.509342], [2e-06, 4.699766, 41.469223], [2.795462, 1.896927, 25.549461], [2.795462, 1.896927, 33.509342], [2.795462, 1.896927, 41.469223], [1.399308, 0.497842, 27.542078], [1.399308, 0.497842, 35.501959], [1.399308, 0.497842, 43.46184], [4.195274, 0.49734, 27.539464], [4.195275, 0.49734, 35.499345], [4.195274, 0.49734, 43.459226], [1.39981, 3.299888, 27.539399], [1.39981, 3.299888, 35.49928], [1.399811, 3.299888, 43.459161], [4.195778, 3.299386, 27.536785], [4.195778, 3.299386, 35.496666], [4.195778, 3.299386, 43.456547], [5.595082, 4.695462, 21.569521], [5.595082, 4.695462, 29.529402], [5.595082, 4.695462, 37.489283], [5.595082, 4.695462, 45.449164], [2.799624, 1.900301, 29.529402], [2.799624, 1.900301, 37.489283], [2.799624, 1.900301, 45.449164], [5.596543, 4.697614, 23.559491], [5.596542, 4.697614, 31.519372], [5.596542, 4.697614, 39.479253], [2.797542, 1.898614, 23.559491], [2.797542, 1.898614, 31.519372], [2.797542, 1.898614, 39.479253], [2.799, 2.799, -0.0], [5.596542, 4.697614, 27.539432], [5.596542, 4.697614, 35.499313], [5.596542, 4.697614, 43.459194], [2.797542, 1.898614, 27.539432], [2.797542, 1.898614, 35.499313], [2.797542, 1.898614, 43.459194], [2.797513, 4.697572, 25.549461], [2.797513, 4.697572, 33.509342], [2.797513, 4.697572, 41.469223], [5.596558, 1.898517, 25.549461], [5.596558, 1.898517, 33.509342], [5.596558, 1.898517, 41.469223], [2.797573, 4.697656, 21.569521], [2.797573, 4.697656, 29.529402], [2.797573, 4.697656, 37.489283], [2.797573, 4.697656, 45.449164], [5.596526, 1.898711, 29.529402], [5.596526, 1.898711, 37.489283], [5.596526, 1.898711, 45.449164]]}, "structure_after_relaxing_A": {"symbols": ["O", "O", "O", "O", "O", "O", "O", "O", "O", "O", "O", "O", "O", "O", "O", "O", "O", "O", "O", "O", "O", "O", "O", "O", "O", "O", "O", "O", "O", "O", "O", "O", "O", "Al", "Al", "Al", "Sc", "Sc", "Sc", "Sc", "Sc", "Al", "Al", "Al", "Bi", "Bi", "Bi", "Bi", "Bi", "Bi", "Bi", "Bi", "Bi", "Bi", "Bi", "O", "O", "O", "O", "O", "O", "O", "O", "O", "O", "O", "O", "O", "O", "O", "O", "O", "O", "O", "O", "O", "O", "O", "O", "O", "O", "O", "O", "O", "O", "O", "O", "O", "O", "O", "O", "O", "O", "O", "Ta", "Ta", "Ta", "Ta", "Ta", "Ta", "Ta", "Ta", "Ta", "Ta", "Ta", "Ta", "Ta", "K", "K", "K", "Ag", "Ag", "Ag", "K", "K", "K", "K", "Ag", "Ag", "Ag"], "cell": [[5.598, 0.0, 0.0], [0.0, 5.598, 0.0], [-0.001458, -0.900386, 47.439134]], "positions": [[1.209408, 0.636561, 47.303155], [1.055895, 1.292274, 7.654413], [1.022975, 0.992859, 15.488066], [4.129055, 0.863566, 8.224224], [4.073913, 0.490108, 16.058772], [1.470204, 3.385944, 47.407564], [1.467885, 4.079608, 7.4627], [1.477717, 3.764569, 15.300445], [4.541045, 3.6509, 8.032511], [4.568467, 3.2902, 15.872569], [0.327614, 0.128753, 1.842191], [0.408108, 5.369992, 9.706446], [0.406442, 5.055829, 17.498929], [2.442403, 2.557755, 1.991513], [2.389567, 2.208476, 9.902209], [2.441257, 1.857529, 17.702296], [1.74775, 1.037747, 4.051262], [1.74178, 0.688194, 11.954242], [1.565349, 0.512974, 19.685481], [4.287039, 1.491536, 3.513384], [4.26662, 1.116902, 11.384431], [4.169655, 0.68226, 19.328811], [1.322189, 3.836085, 4.26727], [1.329791, 3.49886, 12.145955], [1.279894, 3.162822, 19.735144], [3.826571, 4.301497, 3.702362], [3.85463, 3.927568, 11.576144], [4.13278, 3.261742, 19.579941], [5.183587, 5.1703, 5.96765], [5.188302, 4.84377, 13.82394], [3.207124, 2.760856, 5.761471], [3.206843, 2.407285, 13.628177], [2.978973, 1.956743, 21.584521], [0.021273, -0.093814, -0.060879], [5.59747, 5.270587, 7.843462], [5.580424, 4.953821, 15.674029], [2.79847, 2.471587, 7.843462], [2.799879, 2.142031, 15.663091], [5.593402, 5.45887, 3.897117], [5.597205, 5.106881, 11.765193], [5.625302, 4.82692, 19.553335], [2.807814, 2.649783, 3.884445], [2.798205, 2.307881, 11.765193], [2.715069, 2.005629, 19.655559], [2.797719, 0.195281, 2.103376], [2.799916, -0.121896, 9.994902], [2.742718, 5.226247, 17.854572], [5.591928, 2.393406, 1.695369], [5.595759, 2.102364, 9.613753], [5.602911, 1.815461, 17.467321], [2.793868, 5.06569, 5.668825], [2.796494, 4.737657, 13.535484], [0.004853, 2.851857, 6.062685], [0.000652, 2.513398, 13.916633], [-0.205493, 2.323294, 21.172632], [1.355002, 0.526632, 23.477259], [1.399308, 0.497842, 31.516725], [1.406062, 0.487596, 39.466926], [4.129058, 0.415526, 23.606638], [4.195274, 0.49734, 31.519339], [4.193587, 0.493209, 39.505683], [4.142648, 0.397815, 47.73405], [1.453706, 3.335579, 23.528983], [1.399811, 3.299888, 31.519405], [1.400725, 3.284194, 39.47652], [4.296277, 3.180973, 23.697338], [4.195778, 3.299386, 31.522019], [4.190152, 3.287168, 39.514168], [4.27667, 4.104673, 0.227321], [0.050843, 4.709971, 25.577553], [2e-06, 4.699766, 33.509342], [0.044455, 4.691822, 41.493372], [2.705941, 1.868615, 25.56305], [2.795462, 1.896927, 33.509342], [2.735289, 1.866306, 41.483543], [1.393604, 0.489623, 27.595667], [1.399308, 0.497842, 35.501959], [1.394732, 0.488935, 43.570225], [4.192896, 0.497033, 27.531385], [4.195275, 0.49734, 35.499345], [4.180524, 0.446687, 43.451651], [1.387549, 3.295774, 27.575587], [1.39981, 3.299888, 35.49928], [1.438214, 3.288076, 43.545833], [4.185233, 3.301797, 27.511273], [4.195778, 3.299386, 35.496666], [4.226292, 3.243128, 43.407049], [5.455031, 4.490294, 21.650919], [5.574008, 4.685436, 29.538913], [5.595082, 4.695462, 37.489283], [5.493721, 4.606339, 45.510629], [2.816494, 1.902113, 29.533746], [2.799624, 1.900301, 37.489283], [2.980588, 1.883652, 45.47945], [5.57578, 4.783756, 23.631832], [5.596542, 4.697614, 31.519372], [5.604701, 4.68975, 39.535821], [2.780971, 1.961652, 23.541717], [2.797542, 1.898614, 31.519372], [2.798278, 1.889476, 39.450416], [2.753834, 2.894266, -0.080405], [5.596707, 4.701002, 27.574348], [5.596542, 4.697614, 35.499313], [5.590528, 4.672224, 43.591074], [2.790836, 1.89774, 27.5329], [2.797542, 1.898614, 35.499313], [2.803718, 1.882362, 43.409076], [2.791744, 4.701527, 25.57455], [2.797513, 4.697572, 33.509342], [2.800839, 4.679829, 41.489084], [5.597613, 1.937741, 25.588547], [5.596558, 1.898517, 33.509342], [5.598868, 1.873164, 41.47731], [2.761838, 4.770773, 21.55474], [2.796781, 4.695999, 29.538833], [2.797573, 4.697656, 37.489283], [2.799013, 4.734776, 45.498849], [5.593112, 1.899889, 29.546511], [5.596526, 1.898711, 37.489283], [5.60107, 1.835763, 45.439567]]}}, "run_times": ["r²SCAN relaxation of a strained layer in the DFT code, 4 runs (20 atoms): 35 to 91 s each on 16 vCPUs (AMD EPYC, Intel Xeon).", "r²SCAN bands and permittivity of a strained layer in the DFT code, 2 runs (20 atoms): 146 to 183 s each on 16 vCPUs (Intel Xeon).", "r²SCAN, HSE06, dielectric-dependent hybrid and spin–orbit levels of a strained layer in the DFT code, 2 runs (20 atoms): 121 to 259 s each on 16 vCPUs (AMD EPYC, Intel Xeon).", "r²SCAN relaxation of the superlattice (120 atoms): 396 s on 16 vCPUs (Intel Xeon)."]}